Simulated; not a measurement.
{"series": "On GaF₃(01-12) at its fivefold site, a reagent hands one H to one Ga atom, and leaves with one of the surface's halogen atoms", "what_changes": "the reagent", "about": "These values are gathered from the members' own records, and the series may have further members that aren't given here. A pair of members is compared in the methods that have both. The methods disagree on it if two put it in opposite orders, each by more than any stated margin, and it's otherwise too close to tell if one is within that margin. Signs are counted likewise. A percentage is null where the mean size is within the margin. Agreement between methods doesn't show that they're right.", "quantities": [{"quantity": "the adsorption energy, in eV", "methods_and_checks": ["A model of a step in thermal atomic layer etching. Materials and reagents are varied systematically, so this pair needn't be a known or workable etch. A star marks what is bound to the surface. Each gas is the one written molecule, though some would condense or form dimers, as those of Al and Ga do strongly. Plane-wave PAW DFT on slabs in the DFT code, with no zero-point terms. A learned potential proposed the structures, r²SCAN+rVV10 converged them, and any other method is a single point on those. This sort missed our check against the temperatures at which chlorosilanes begin to exchange Cl for F on fluoride powders, which tests only an order. Over 14 cases, the path's highest point over the free reagent in r²SCAN+rVV10 put 16 of 22 like pairs (73%) in the measured order, where the mark was 75% and chance gives 50%. No other reagent or sort of surface was tested. Si(CH₃)₄, which doesn't react, lay above SiCl₄ on 5 of the 5 fluorides that have both values, where the mark was 5 of 6. No single step's measured barrier was found. RPBE has no dispersion term, so can put a state that dispersion binds, as it does a large adsorbed molecule, far too high. The methods' agreement is therefore also counted without it. A search with twice the effort and another seed led DFT to a highest saddle or a product over 0.1 eV lower in 8 of 28 repeated cases (by up to 1.19 eV), and to another sort of outcome in 3. On bare oxides alone, it found a lower one in 4 of 7. "], "members": [{"member": "AlH(CH₃)₂", "note": "F* + AlH(CH₃)₂ → H* + AlF(CH₃)₂. The gas is bound as an adduct, by its Al to the surface's F. Its own record lists a doubt. Its path starts with one bond already parted, for which no saddle was located.", "r²SCAN+rVV10": -2.86, "HSE06-D3(BJ)": -2.73, "rev-vdW-DF2": -2.57, "RPBE": -1.75, "ωB97M-V": -2.75}, {"member": "SiHCl(CH₃)₂", "note": "F* + SiHCl(CH₃)₂ → H* + SiFCl(CH₃)₂.", "r²SCAN+rVV10": -1.21, "HSE06-D3(BJ)": -1.09, "rev-vdW-DF2": -1.02, "RPBE": -0.11, "ωB97M-V": -1.1}], "agreement": {"margin": 0.03, "all methods but RPBE": {"on_each_member's_sign": {"agree": 2, "disagree": 0}, "on_each_pair's_order": {"agree": 1, "disagree": 0}}, "all methods": {"on_each_member's_sign": {"agree": 2, "disagree": 0}, "on_each_pair's_order": {"agree": 1, "disagree": 0}}, "HSE06-D3(BJ) against r²SCAN+rVV10": {"on_each_member's_sign": {"agree": 2, "disagree": 0}, "on_each_pair's_order": {"agree": 1, "disagree": 0}, "mean_difference": 0.125, "mean_absolute_difference_as_percent_of_the_mean_size": 6.1, "mean_absolute_difference_in_changes_between_members_as_percent_of_their_mean_size": 0.6}, "rev-vdW-DF2 against r²SCAN+rVV10": {"on_each_member's_sign": {"agree": 2, "disagree": 0}, "on_each_pair's_order": {"agree": 1, "disagree": 0}, "mean_difference": 0.24, "mean_absolute_difference_as_percent_of_the_mean_size": 11.8, "mean_absolute_difference_in_changes_between_members_as_percent_of_their_mean_size": 6.1}, "ωB97M-V against r²SCAN+rVV10": {"on_each_member's_sign": {"agree": 2, "disagree": 0}, "on_each_pair's_order": {"agree": 1, "disagree": 0}, "mean_difference": 0.11, "mean_absolute_difference_as_percent_of_the_mean_size": 5.4, "mean_absolute_difference_in_changes_between_members_as_percent_of_their_mean_size": 0.0}, "RPBE against r²SCAN+rVV10": {"on_each_member's_sign": {"agree": 2, "disagree": 0}, "on_each_pair's_order": {"agree": 1, "disagree": 0}, "mean_difference": 1.1, "mean_absolute_difference_as_percent_of_the_mean_size": 54.3, "mean_absolute_difference_in_changes_between_members_as_percent_of_their_mean_size": 0.6}}}, {"quantity": "the reaction energy, in eV", "methods_and_checks": ["A model of a step in thermal atomic layer etching. Materials and reagents are varied systematically, so this pair needn't be a known or workable etch. A star marks what is bound to the surface. Each gas is the one written molecule, though some would condense or form dimers, as those of Al and Ga do strongly. Plane-wave PAW DFT on slabs in the DFT code, with no zero-point terms. A learned potential proposed the structures, r²SCAN+rVV10 converged them, and any other method is a single point on those. This sort missed our check against the temperatures at which chlorosilanes begin to exchange Cl for F on fluoride powders, which tests only an order. Over 14 cases, the path's highest point over the free reagent in r²SCAN+rVV10 put 16 of 22 like pairs (73%) in the measured order, where the mark was 75% and chance gives 50%. No other reagent or sort of surface was tested. Si(CH₃)₄, which doesn't react, lay above SiCl₄ on 5 of the 5 fluorides that have both values, where the mark was 5 of 6. No single step's measured barrier was found. RPBE has no dispersion term, so can put a state that dispersion binds, as it does a large adsorbed molecule, far too high. The methods' agreement is therefore also counted without it. A search with twice the effort and another seed led DFT to a highest saddle or a product over 0.1 eV lower in 8 of 28 repeated cases (by up to 1.19 eV), and to another sort of outcome in 3. On bare oxides alone, it found a lower one in 4 of 7. "], "members": [{"member": "AlH(CH₃)₂", "note": "F* + AlH(CH₃)₂ → H* + AlF(CH₃)₂. Its own record lists a doubt.", "r²SCAN+rVV10": -0.6, "HSE06-D3(BJ)": -0.69, "rev-vdW-DF2": -0.81, "RPBE": -0.96, "ωB97M-V": -0.59}, {"member": "SiHCl(CH₃)₂", "note": "F* + SiHCl(CH₃)₂ → H* + SiFCl(CH₃)₂.", "r²SCAN+rVV10": -0.09, "HSE06-D3(BJ)": -0.07, "rev-vdW-DF2": -0.2, "RPBE": -0.12, "ωB97M-V": -0.13}], "agreement": {"margin": 0.03, "all methods but RPBE": {"on_each_member's_sign": {"agree": 2, "disagree": 0}, "on_each_pair's_order": {"agree": 1, "disagree": 0}}, "all methods": {"on_each_member's_sign": {"agree": 2, "disagree": 0}, "on_each_pair's_order": {"agree": 1, "disagree": 0}}, "HSE06-D3(BJ) against r²SCAN+rVV10": {"on_each_member's_sign": {"agree": 2, "disagree": 0}, "on_each_pair's_order": {"agree": 1, "disagree": 0}, "mean_difference": -0.035, "mean_absolute_difference_as_percent_of_the_mean_size": 15.9, "mean_absolute_difference_in_changes_between_members_as_percent_of_their_mean_size": 21.6}, "rev-vdW-DF2 against r²SCAN+rVV10": {"on_each_member's_sign": {"agree": 2, "disagree": 0}, "on_each_pair's_order": {"agree": 1, "disagree": 0}, "mean_difference": -0.16, "mean_absolute_difference_as_percent_of_the_mean_size": 46.4, "mean_absolute_difference_in_changes_between_members_as_percent_of_their_mean_size": 19.6}, "ωB97M-V against r²SCAN+rVV10": {"on_each_member's_sign": {"agree": 2, "disagree": 0}, "on_each_pair's_order": {"agree": 1, "disagree": 0}, "mean_difference": -0.015, "mean_absolute_difference_as_percent_of_the_mean_size": 7.2, "mean_absolute_difference_in_changes_between_members_as_percent_of_their_mean_size": 9.8}, "RPBE against r²SCAN+rVV10": {"on_each_member's_sign": {"agree": 2, "disagree": 0}, "on_each_pair's_order": {"agree": 1, "disagree": 0}, "mean_difference": -0.195, "mean_absolute_difference_as_percent_of_the_mean_size": 56.5, "mean_absolute_difference_in_changes_between_members_as_percent_of_their_mean_size": 64.7}}}]}